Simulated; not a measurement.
{"step": "CH3CH(CH)NC(CH3)NCH(CH)CH3* → CH3CH(C)NC(CH3)NCH(CH)CH3* + H*", "face": "Co(0001)", "about": "Part of a network of reactions for the thermal atomic layer deposition of Co on itself. The slab was cut from the crystal at rev-vdW-DF2's lattice (a = 2.478, c = 4.003 Å), and is 6.0 Å thick, with its lowest 50% of atoms held. It's a magnet in rev-vdW-DF2, with up to 1.7 μB on an atom, and the learned potentials that proposed its structures take no spin. In rev-vdW-DF2's tests of this slab with Cl, CO and an adatom, a finer k-mesh than the energies' moved an energy of adsorption by up to 0.02 eV (1.2%), a wider cell (where the site was the same) by 0.01 eV (0.7%), and more held layers by 0.02 eV (0.9%), where the percentages are of those energies' mean size. r²SCAN+rVV10 makes the clean slab a stronger magnet than rev-vdW-DF2 does (1.80 μB an atom against 1.67), and can stand apart on it: counted from CH₄ and H₂, it puts a C atom 0.67 eV higher, against at most 0.13 on the pure metals without spin.", "method": "Plane-wave PAW DFT in our DFT code. rev-vdW-DF2 made the structures and vibrations, from starts that learned potentials proposed, and r²SCAN+rVV10, optB88-vdW and RPBE are single points on those structures. optB88-vdW is close kin to rev-vdW-DF2, so their agreement shows little, and RPBE has no dispersion, so it binds large fragments too weakly. A star marks what is adsorbed. Each fragment is alone in its cell on a clean face, where a film that grows is crowded and rough. Energies are electronic, with no zero-point energy unless they say so. The slab is Co100, with its lowest 50 atoms held, in a cell of 1.33 nm² by 22.5 Å, with a dipole correction. Its k-mesh is 2×2 shifted for structures and 2×2 shifted for energies, which are extrapolated from a Gaussian smearing of 0.2 eV. Each energy had a search for lower electronic states. rev-vdW-DF2's also tested for a magnet, and the other methods have spin only where it found one. Wavenumbers are with the slab held still, so by the reduced mass the stretch of a bond to one of its atoms is too low, by up to about half where that atom is much the lighter. Reactants and products are each at their lowest found, and apart, from runs that aren't among those timed here. Atoms count as bonded within 1.22 times the sum of their covalent radii plus 0.1 Å, and hollows of different stacking aren't told apart.", "search": "The learned potential PET-MAD began 18 scans and 40 guesses with the bonds half made, and refined the lowest, which it also tried at 24 other places. Another learned potential climbed from 32 copies of the lowest tops. DFT tried 3 of the lowest paths, and a lower one may exist. Moves between sites and conformers are taken to be faster than the step. One calculator jumped between all these structures, which is the likely cause of any warning on its trajectory's energy.", "known_errors": ["Against 15 barriers of small molecules on Ru, Rh, Ir and NiAl, derived from measurements (three are those of functionals that match molecular beams, one of them RPBE), the mean absolute error was 0.41 eV (46% of the mean size) in rev-vdW-DF2, 0.50 (55%) in r²SCAN+rVV10, 0.35 (39%) in optB88-vdW and 0.16 (18%) in RPBE. On average rev-vdW-DF2 put the 7 from the gas 0.56 eV (77%) too low, the 5 splittings on the surface 0.29 eV (31%) too low and the 3 recombinations 0.28 eV (22%) too high. In rev-vdW-DF2, 29 differences between them of over 0.2 eV (0.87 on average) were 58% off, and 86% had the right sign. So rev-vdW-DF2 missed our pass mark (0.2 eV and 25%, with differences under 50% off and 85% right in sign). RPBE met it. Trends between faces are barely tested. No measured case had a halogen, a precursor or a large ligand, or was on Mo or a silicide.", "A random 162 steps were searched again on PET-MAD alone, about three times as hard and from another seed. In rev-vdW-DF2 its top was over 0.1 eV lower (about 14% of a typical barrier) in 24, and that much higher in 11. Only 10 of the lower ones were converged saddles that lead to the products, and those were at most 0.5 eV lower.", "As a test of the program alone, VASP made r²SCAN+rVV10 single points on the same structures for 1099 steps of smaller fragments without spin. Its barriers differed from our DFT code's by a mean 0.004 eV (0.6% of their mean size), and by at most 0.03."], "outcome": "The top is a saddle that was converged on DFT's forces, with a negative curvature along its mode. DFT relaxations from its two sides gave the structures before and after it. Those could stop at 0.05 eV/Å, so either may be a shelf and no true minimum.", "top_above_the_reactants_eV": {"rev-vdW-DF2": 0.48, "r²SCAN+rVV10": 0.93, "optB88-vdW": 0.5, "RPBE": 0.51, "range": "0.45 eV, 74% of their mean size (0.45 eV without RPBE)"}, "reaction_energy_eV": {"rev-vdW-DF2": -0.09, "r²SCAN+rVV10": 0.47, "optB88-vdW": -0.09, "RPBE": -0.13, "range": "0.60 eV, 308% of their mean size (0.56 eV without RPBE)", "signs": "differ"}, "rates": {"about": "By transition-state theory, at kT/h over the highest in free energy of the top and the two sides, with no tunnelling, diffusion or count of equivalent paths. Where two fragments meet, a constant is per site, and is to be multiplied by both coverages. The adsorbate's atoms vibrate harmonically on a rigid slab, with imaginary modes and those under 50 cm⁻¹ raised to that, which understates the entropy of what is loosely bound.", "°C": [200, 300, 400], "forward": {"rev-vdW-DF2_zero_point_change_to_the_top_eV": -0.11, "rev-vdW-DF2_prefactor_over_the_top_at_300_°C_per_s": "1.1e+13", "log10_rate_constant_per_s": {"rev-vdW-DF2": [9.0, 9.8, 10.3], "r²SCAN+rVV10": [4.2, 5.8, 6.9], "optB88-vdW": [8.8, 9.6, 10.2], "RPBE": [8.7, 9.5, 10.1], "range": [4.8, 4.0, 3.4], "range_without_RPBE": [4.8, 4.0, 3.4]}}, "backward": {"rev-vdW-DF2_zero_point_change_to_the_top_eV": -0.04, "rev-vdW-DF2_prefactor_over_the_top_at_300_°C_per_s": "1.3e+13", "log10_rate_constant_per_s": {"rev-vdW-DF2": [7.4, 8.5, 9.2], "r²SCAN+rVV10": [8.6, 9.4, 10.0], "optB88-vdW": [7.2, 8.3, 9.1], "RPBE": [6.6, 7.8, 8.7], "range": [2.0, 1.6, 1.3], "range_without_RPBE": [1.4, 1.1, 0.9]}}}, "in_rev-vdW-DF2": {"apart": {"CH3CH(CH)NC(CH3)NCH(CH)CH3*": "C to 3 Co (×2); N to 1 Co (×2)", "CH3CH(C)NC(CH3)NCH(CH)CH3*": "C to 3 Co (×2); N to 1 Co (×2)", "H*": "H to 3 Co"}, "along_the_path": {"before": {"eV_against_the_top_on_the_structures_mesh": -0.22, "parting_C18–H19_Å": 1.16, "bonded": "C to 3 Co (×2); N to 1 Co; N to 2 Co; H to 1 Co"}, "top": {"eV_against_the_top_on_the_structures_mesh": 0.0, "parting_C18–H19_Å": 1.59, "bonded": "C to 3 Co (×2); N to 1 Co; N to 2 Co; H to 1 Co"}, "after": {"eV_against_the_top_on_the_structures_mesh": -0.53, "parting_C18–H19_Å": 2.81, "bonded": "C to 3 Co (×2); N to 1 Co; N to 2 Co; H to 3 Co"}}, "at_the_top": {"bonds_to_the_slab_Å": {"C1–Co(s)": [1.95, 1.95, 2.09], "N9–Co(s)": [1.94], "N15–Co(s)": [2.09, 2.21], "C18–Co(s)": [1.8, 1.87, 1.95], "H19–Co(s)": [1.52]}, "own_bonds_Å": {"C1–H2": 1.15, "C1–C3": 1.53, "C3–C5": 1.54, "C3–N9": 1.47, "N9–C10": 1.31, "C10–C11": 1.5, "C10–N15": 1.37, "N15–C16": 1.49, "C16–C18": 1.51, "C16–C20": 1.53}, "bader_charge_e": -1.34, "bader_charges_e": {"C1": -0.47, "C3": 0.36, "C5": 0.01, "N9": -1.13, "C10": 1.0, "C11": 0.02, "N15": -1.06, "C16": 0.35, "C18": -0.48, "C20": 0.01}, "work_function_eV": {"clean": 5.22, "with_it": 3.98}, "d_band_centre_of_the_bonded_atoms_when_clean_eV": -1.39, "moment_of_the_cell_μB": {"clean": 165.6, "with_it": 161.76}, "largest_move_of_a_slab_atom_Å": 0.17, "wavenumbers_cm-1": "715i 68 92 106 123 128 180 199 205 216 230 240 265 297 319 340 381 431 451 479 513 530 546 560 597 658 678 804 828 898 932 959 989 1000 1015 1030 1054 1073 1113 1141 1210 1234 1236 1275 1279 1320 1345 1346 1355 1414 1420 1422 1429 1433 1441 1507 1861 2505 2852 2906 2926 2931 2948 2997 3001 3008 3013 3015 3071", "structure_Å": "C1 0.00 0.00 1.37; H2 -0.89 -0.54 1.85; C3 0.83 0.58 2.52; H4 1.13 -0.26 3.17; C5 0.01 1.59 3.34; H6 -0.92 1.12 3.69; H7 -0.25 2.45 2.71; H8 0.57 1.95 4.22; N9 2.03 1.20 1.93; C10 3.10 1.54 2.61; C11 3.31 1.20 4.06; H12 4.06 0.40 4.14; H13 3.67 2.06 4.63; H14 2.39 0.83 4.53; N15 4.08 2.18 1.90; C16 5.44 2.32 2.48; H17 5.66 1.45 3.14; C18 6.20 2.15 1.19; H19 7.56 1.42 1.57; C20 5.70 3.61 3.25; H21 5.43 4.48 2.62; H22 6.77 3.69 3.50; H23 5.12 3.66 4.18; Co(s) -1.40 -0.82 0.05; Co(s) 1.09 -0.86 0.00; Co(s) -0.20 1.35 -0.03; Co(s) 2.25 1.31 0.01; Co(s) 4.78 1.34 0.12; Co(s) 3.57 3.46 0.17; Co(s) 7.33 1.31 0.07; Co(s) 6.10 3.56 -0.04"}}, "notes": ["Whatever has over nine atoms other than H is in a wider cell than the rest. Each energy is taken against its own cell's clean slab."], "doubts": ["Some of these results are doubtful; see the notes after them."], "notes_on_the_results": {"doubts": ["CH3CH(CH)NC(CH3)NCH(CH)CH3* changes the cell's moment by -2.1 μB in rev-vdW-DF2, but by +0.8 in r²SCAN+rVV10, so their magnetic states may differ.", "CH3CH(C)NC(CH3)NCH(CH)CH3* changes the cell's moment by -3.9 μB in rev-vdW-DF2, but by +0.6 in r²SCAN+rVV10, so their magnetic states may differ.", "The top changes the cell's moment by -3.8 μB in rev-vdW-DF2, but by +0.2 in r²SCAN+rVV10, so their magnetic states may differ."]}, "run_times": ["a search for a fragment's poses with the learned potential PET-MAD (123 atoms): 1,139 s on 16 vCPUs (AMD EPYC).", "a search for a step's saddles with the learned potential PET-MAD (123 atoms): 1,006 s on 16 vCPUs (Intel Xeon).", "rev-vdW-DF2 search for a saddle and its ends in our DFT code, with the learned potential PET-MAD choosing the steps (123 atoms): 4,132 s on 16 vCPUs (Intel Xeon).", "rev-vdW-DF2 relaxation of a slab in our DFT code (100 atoms): 225 s on 16 vCPUs (AMD EPYC).", "rev-vdW-DF2 single point on a slab in our DFT code, with a search for lower electronic states, 3 runs (100 to 123 atoms): 259 to 348 s each on 16 vCPUs (AMD EPYC).", "r²SCAN+rVV10 single point on a slab in our DFT code, with a search for lower electronic states, 2 runs (100 to 123 atoms): 455 to 650 s each on 16 vCPUs (AMD EPYC).", "optB88-vdW single point on a slab in our DFT code, with a search for lower electronic states, 2 runs (100 to 123 atoms): 285 to 365 s each on 16 vCPUs (AMD EPYC).", "RPBE single point on a slab in our DFT code, with a search for lower electronic states, 2 runs (100 to 123 atoms): 281 to 299 s each on 16 vCPUs (AMD EPYC).", "searches for saddles and their ends with a learned potential, and not DFT (123 atoms): 12 s on one shared H100.", "rev-vdW-DF2 force constants of an adsorbate by finite differences in our DFT code, 4 runs (123 atoms): 1,464 to 5,873 s each on 16 vCPUs (AMD EPYC, Intel Xeon)."]}